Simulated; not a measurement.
{"material": "amorphous Ge₄₁S₂₂Te₁₉Se₁₈", "family": "selector and phase-change alloys", "design": {"base": "Ge", "second": "Te", "second_percent": 19, "third": "S", "third_percent": 22, "fourth": "Se", "fourth_percent": 18}, "nominal_atomic_percent": {"Ge": 41.0, "S": 22.0, "Se": 18.0, "Te": 19.0}, "method": "One cell of this glass, which learned potentials quenched from the melt and DFT then relaxed. One cell's values scatter about the glass's. The melts were cooled under a load, which was chosen to bring six trial glasses near their measured densities. So fast a quench leaves more disorder than a real glass has, and the composition may really crystallise or unmix. VASP then calculated the cells in r²SCAN+rVV10 at one k-point, without spin. A cell counts as relaxed if no force is over 0.15 eV/Å. A learned potential proposes how the ions follow a strain or a field, and directions in which it slides are pinned. That can leave one cell's modulus a fifth too high. The moduli are Voigt's averages, an upper bound. Neighbours are counted within 0.4 Å of the sum of their covalent radii but not across four-membered rings, and their means are over the atoms. The mean bond length averages each kind of bond's median. The formation energy is from the elements' crystals and molecules, whose runs had their own cutoff and k-meshes, with no correction. The electrons' responses are plain r²SCAN's. The spectrum is of independent electrons on a finer mesh, with the empty bands raised by HSE06's shift. Tauc's line is fitted where α is 100,000 to 400,000 per cm. The index is at 1550 nm, from that spectrum alone. The index leaves out the defects' absorption, below the Tauc gap or under 0.25 eV in r²SCAN. A nearly gapless cell's index can be a fifth from the others'.", "check_against_measurements": {"summary": "Against measurements on chalcogenide films and glasses, this method's mean error, and its root-mean-square error in a change, were: density 3% low and 4% (32 cases, and 1 with no value); Young's modulus 14% low and 20% (32 cases); index 7% high and 11% (18 cases); dielectric constant κ 4% high and 24% (8 cases, and 2 with no value); Tauc gap 22% low and 29% (27 cases). Over amorphous materials of all sorts, they were 1% high and 2% for 50 bond lengths, and 1% high and 13% for 53 coordination numbers. Between like materials the Tauc gap did no better than predicting no change. There were too few cases to judge dielectric constant κ. No formation energy or thermal conductivity was compared.", "properties": {"density": {"bar": "met", "least_change_taken_as_resolved": "10%"}, "Young's modulus": {"bar": "missed, with an error in a change of 20%, against a bar of 13% and 44% for predicting no change", "least_change_taken_as_resolved": "22%"}, "refractive index": {"bar": "missed, with an error in a change of 11%, against a bar of 3.5% and 22% for predicting no change", "least_change_taken_as_resolved": "13%"}, "mean bond length": {"bar": "missed, with an error in a change of 2.7% among films, against a bar of 2% and 22% for predicting no change", "least_change_taken_as_resolved": "4%"}, "mean coordination number": {"bar": "missed, with an error in a change of 13% (15% among films), against a bar of 10% and 69% for predicting no change", "least_change_taken_as_resolved": "17%"}}, "failed": {"Tauc gap, between like materials": "an error in a change of 29%, against a bar of 9% and 24% for predicting no change"}}, "atoms_in_the_cell": {"Ge": 41, "S": 22, "Se": 18, "Te": 19}, "density_g_per_cm3": 4.352, "youngs_modulus_gpa": 25.707, "mean_coordination": 2.84, "mean_bond_length_angstrom": 2.432, "formation_energy_ev_per_atom": -0.124, "bulk_modulus_gpa": 16.693, "shear_modulus_gpa": 10.338, "failures": [], "structure_from_the_learned_potential": {"cubic_cell_side_angstrom": 14.085, "positions_angstrom": {"Ge": [[7.015, 2.465, 7.149], [4.856, 11.618, 3.827], [12.538, 10.851, 9.27], [13.661, 12.428, 2.764], [13.692, 5.07, 6.012], [6.204, 5.789, 0.141], [7.355, 1.304, 10.185], [9.368, 3.039, 2.558], [1.493, 8.613, 6.171], [12.536, 0.562, 4.544], [4.068, 9.754, 9.114], [8.43, 5.458, 2.852], [0.051, 6.132, 9.579], [9.123, 7.839, 13.794], [12.385, 13.6, 12.233], [6.108, 10.033, 7.648], [9.054, 12.526, 11.898], [3.54, 12.892, 0.412], [5.54, 2.66, 1.47], [13.811, 5.246, 1.718], [4.837, 12.546, 11.737], [11.496, 10.551, 13.608], [6.753, 8.224, 11.048], [7.007, 12.927, 10.487], [1.321, 2.72, 8.123], [7.184, 9.181, 5.358], [11.443, 3.119, 9.556], [1.115, 5.505, 13.125], [0.523, 2.542, 11.525], [8.106, 6.86, 7.834], [12.369, 4.103, 4.208], [8.075, 2.399, 12.327], [9.534, 5.768, 11.027], [5.491, 5.915, 5.292], [0.503, 9.496, 11.375], [8.781, 1.031, 0.208], [1.606, 10.352, 4.316], [4.898, 13.953, 7.52], [1.384, 9.902, 0.626], [11.902, 12.324, 6.704], [2.078, 5.066, 5.938]], "S": [[1.306, 6.975, 11.444], [13.258, 4.177, 10.819], [10.545, 7.4, 12.15], [4.675, 11.196, 13.556], [10.42, 0.205, 11.387], [13.373, 9.289, 13.412], [6.855, 12.396, 8.327], [6.209, 7.697, 3.994], [2.195, 3.594, 12.559], [13.106, 5.054, 13.707], [6.145, 4.786, 2.355], [8.578, 5.752, 0.389], [11.929, 12.639, 0.143], [1.094, 12.491, 4.528], [6.257, 0.88, 5.792], [10.273, 10.642, 11.729], [13.293, 3.444, 7.531], [13.616, 1.227, 13.042], [7.594, 1.547, 2.125], [12.741, 8.835, 10.107], [2.156, 8.742, 8.353], [1.225, 1.3, 9.827]], "Se": [[1.216, 12.415, 0.403], [8.204, 12.825, 0.033], [7.978, 9.263, 9.349], [13.822, 11.029, 7.277], [7.167, 5.868, 10.904], [2.731, 7.03, 4.86], [3.471, 9.898, 2.862], [6.06, 3.439, 13.166], [4.407, 8.405, 11.065], [12.606, 0.437, 7.026], [10.11, 3.661, 12.03], [8.929, 1.64, 8.41], [9.22, 8.32, 6.052], [7.182, 9.041, 13.24], [13.753, 12.316, 10.794], [10.848, 1.835, 1.063], [10.463, 11.579, 8.457], [4.017, 0.433, 12.804]], "Te": [[7.398, 11.238, 3.764], [10.984, 12.354, 4.322], [2.516, 5.012, 8.584], [13.189, 7.577, 6.529], [2.219, 1.256, 6.201], [3.894, 3.383, 5.229], [5.392, 2.712, 9.217], [2.026, 6.416, 1.291], [4.341, 13.889, 2.667], [11.641, 6.184, 2.872], [0.054, 2.879, 2.784], [5.385, 7.043, 7.639], [10.501, 2.366, 4.921], [4.009, 11.623, 6.253], [10.812, 5.646, 8.803], [13.747, 9.597, 2.752], [3.122, 12.066, 9.865], [7.863, 4.598, 5.854], [10.219, 9.379, 1.468]]}}, "structure_relaxed_by_dft": {"cubic_cell_side_angstrom": 14.216, "positions_angstrom": {"Ge": [[7.106, 2.419, 7.306], [5.022, 11.687, 3.717], [12.751, 10.954, 9.377], [13.738, 12.581, 2.862], [13.955, 5.101, 6.032], [6.247, 5.748, 0.261], [7.48, 1.29, 10.417], [9.63, 3.123, 2.325], [1.609, 8.737, 6.247], [12.577, 0.573, 4.519], [4.209, 9.966, 9.092], [8.161, 5.59, 3.166], [14.175, 6.029, 9.567], [9.108, 7.924, 13.893], [12.494, 13.68, 12.336], [6.278, 10.357, 7.625], [9.149, 12.539, 11.974], [3.54, 13.054, 0.38], [5.694, 2.445, 1.361], [13.873, 5.397, 1.752], [4.819, 12.689, 11.81], [11.64, 10.6, 13.644], [6.75, 8.395, 11.21], [7.053, 13.06, 10.676], [1.298, 2.822, 8.21], [6.962, 9.168, 5.122], [11.41, 3.037, 10.003], [1.021, 5.638, 13.237], [0.462, 2.589, 11.647], [8.363, 7.434, 7.957], [12.513, 4.127, 4.288], [8.247, 2.301, 12.548], [9.372, 5.744, 11.111], [5.669, 5.823, 5.37], [0.559, 9.47, 11.464], [8.926, 0.841, 0.241], [1.632, 10.463, 4.384], [4.929, 14.11, 7.617], [1.366, 10.048, 0.653], [12.168, 12.525, 6.816], [2.219, 5.167, 6.007]], "S": [[1.282, 6.991, 11.482], [13.3, 4.222, 11.022], [10.424, 7.411, 12.158], [4.609, 11.328, 13.612], [10.522, 0.102, 11.472], [13.54, 9.356, 13.523], [6.853, 12.675, 8.493], [6.496, 7.274, 3.665], [2.063, 3.658, 12.794], [13.124, 5.35, 13.876], [6.102, 4.54, 2.385], [8.599, 5.936, 0.609], [12.031, 12.692, 0.099], [1.107, 12.608, 4.593], [6.333, 0.88, 5.911], [10.364, 10.648, 11.79], [13.447, 3.715, 7.756], [13.702, 1.211, 13.124], [7.775, 1.491, 2.095], [12.878, 8.912, 10.176], [2.257, 8.876, 8.405], [1.188, 1.393, 9.919]], "Se": [[1.215, 12.575, 0.436], [8.249, 12.812, 14.186], [8.026, 9.523, 9.602], [14.102, 11.246, 7.436], [7.013, 6.005, 11.059], [2.914, 7.158, 4.956], [3.502, 9.956, 2.949], [6.244, 3.422, 13.245], [4.417, 8.669, 11.144], [12.786, 0.547, 7.021], [10.162, 3.745, 12.285], [8.997, 1.551, 8.58], [9.185, 8.585, 5.947], [7.164, 9.17, 13.432], [13.918, 12.415, 10.946], [11.024, 1.457, 1.118], [10.701, 11.725, 8.526], [4.016, 0.461, 12.883]], "Te": [[7.403, 10.984, 3.125], [11.111, 12.46, 4.472], [2.554, 5.086, 8.692], [13.44, 7.619, 6.552], [2.1, 1.404, 6.214], [4.025, 3.432, 5.401], [5.485, 2.623, 9.411], [1.998, 6.523, 1.268], [4.404, 13.99, 2.646], [11.706, 6.218, 2.984], [0.034, 2.981, 2.718], [5.663, 7.262, 7.578], [10.603, 2.429, 4.878], [4.161, 11.824, 6.171], [10.629, 5.419, 8.898], [13.87, 9.726, 2.826], [3.103, 12.233, 9.923], [8.006, 4.539, 6.049], [10.406, 9.385, 1.387]]}}, "run_times": ["melt and quench on a learned NEP in LAMMPS, and an anneal on PET-MAD-S 1.6, 6 runs (100 atoms): 978 to 1,105 s each on 4 vCPUs (AMD EPYC).", "r²SCAN+rVV10 relaxation in VASP, 6 runs (100 atoms): 459 to 1,159 s each on 16 vCPUs (AMD EPYC).", "r²SCAN response to a field in VASP, 4 runs (100 atoms): 1,639 to 3,666 s each on 16 vCPUs (AMD EPYC, Intel Xeon).", "r²SCAN+rVV10 force constants in VASP, 4 runs (100 atoms): 512 to 588 s each on 16 vCPUs (Intel Xeon).", "r²SCAN+rVV10 elastic constants in VASP, 6 runs (100 atoms): 973 to 1,405 s each on 16 vCPUs (AMD EPYC).", "HSE06 levels in VASP, 4 runs (100 atoms): 143 to 202 s each on 16 vCPUs (AMD EPYC, Intel Xeon).", "r²SCAN optical spectrum in VASP, 4 runs (100 atoms): 581 to 1,052 s each on 16 vCPUs (AMD EPYC)."]}